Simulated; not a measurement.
{"formula": "LuVO3", "space_group": "Pnma", "property": "surface energy and band edges", "of": {"face": "(0 1 0)", "terminations": ["O, with V at 0.46 Å beneath it as cut", "LuO, with O at 1.41 Å beneath it as cut"]}, "method": {"name": "r²SCAN+U (U = 1 eV on V) on a slab", "program": "dft"}, "notes": ["The cut breaks 20.5 Lu–O (2.22 to 2.66 Å) and 6.8 V–O (2.00 Å) bonds per nm², for the two new faces together.", "The slab's two sides differ, so its energy and stress are their means, and any pair of numbers is in the order of the terminations.", "With a U, the d or f electrons at a face may have several states, and no other was sought.", "The slab is bare and stoichiometric. A learned potential (PET-OMat) chose its cut.", "The remaining notes are on the crystal's structure and ground state.", "In our tests on oxides, the gap in r²SCAN with a U missed measured ones by 0.5 eV on average, and was about as often too wide as too narrow.", "r²SCAN+U can choose the wrong magnetic order, or give one to a crystal that really has none."], "caution": "Some of these results are doubtful; see the notes after them.", "structure": {"cell": {"a": 5.634, "b": 7.479, "c": 5.195}, "sites": [["Lu", "4c", 0.0737, 0.25, 0.4784], ["V", "4a", 0, 0, 0], ["O", "4c", 0.4494, 0.25, 0.6252], ["O", "8d", 0.1863, 0.5617, 0.6912]], "relaxed_in": "r²SCAN+U (U = 1 eV on V)", "starting_structure": "a calculated one from the Materials Project", "slab": {"atoms": 60, "thickness_A": 22.4, "surface_cell": {"a": 5.2, "b": 5.63, "gamma": 90.0}}}, "values": {"mean_surface_energy_J_per_m2": null, "ionisation_energy_eV": null, "electron_affinity_eV": null}, "ground_state": {"method": "r²SCAN+U", "program": "dft", "energy_above_hull_meV_per_atom": 0, "magnetic_order": "ferromagnetic"}, "notes_on_the_results": {"notes": ["As cut, the slab has an electric field inside, from a polar cut or from charge that passes between its sides, and it wasn't relaxed. Another termination of this face needn't have one. Such a field tilts a slab's levels, and makes its energy depend on its thickness. So its figures are unreliable, and none is given as a value."], "on_the_method": {"known_error": "None applies, since it gives no value."}}, "run_times": {"this_property": ["The learned potential PET-OMat, first guess at the structure, which DFT may not use (20 atoms): 8 s on 4 vCPUs (AMD EPYC).", "The learned potential PET-OMat, screening and relaxations of candidate slabs, 4 runs: from 83 s (at most 96 atoms, 1 face) to 7.4 min (at most 178 atoms, 5 faces) on 16 vCPUs, summing to 15 min.", "r²SCAN+U relaxation in a fixed cell, with its SCF unconverged (80 atoms, 6 k-points, spin-polarised, cell with vacuum): 25 min on 16 vCPUs (AMD EPYC).", "r²SCAN+U relaxation in a fixed cell (80 atoms, 6 k-points, spin-polarised, cell with vacuum, 6 steps): 2.0 h on 32 vCPUs (AMD EPYC).", "r²SCAN+U relaxation in a fixed cell, 6 runs (spin-polarised): from 1.7 min (20 atoms, 54 k-points, 4 steps) to 30 min (40 atoms, 12 k-points, cell with vacuum, 10 steps) on 16 vCPUs (AMD EPYC), summing to 64 min.", "r²SCAN+U single point, 3 runs (20 atoms, spin-polarised): from 82 s (60 k-points) to 2.1 min (54 k-points) on 4 vCPUs (Intel Xeon), summing to 5.4 min.", "r²SCAN+U single point, 8 runs (spin-polarised): from 28 s (20 atoms, 150 k-points) to 11 min (80 atoms, 12 k-points, cell with vacuum) on 16 vCPUs (AMD EPYC), summing to 30 min.", "r²SCAN+U single point, 2 runs (60 atoms, spin-polarised, cell with vacuum): 27 min (16 k-points) and 27 min (110 k-points) on 32 vCPUs (AMD EPYC).", "r²SCAN+U single point with band energies (60 atoms, 12 k-points, bands at 29 k-points, spin-polarised, cell with vacuum): 11 min on 16 vCPUs (AMD EPYC).", "r²SCAN+U single point with band energies (20 atoms, 32 k-points, bands at 1 k-point, spin-polarised): 66 s on 4 vCPUs (Intel Xeon).", "HSE06 single point with band energies (20 atoms, 32 k-points, bands at 5 k-points, spin-polarised): 3.6 min on 16 vCPUs (AMD EPYC).", "HSE06 single point (40 atoms, 6 k-points, spin-polarised, cell with vacuum): 48 min on 16 vCPUs (AMD EPYC).", "Together these used 145 vCPU-hours.", "These runs were for 4 cuts of its faces together."]}}